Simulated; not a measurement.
{"material": "amorphous Hf₃₄Al₃₁Si₂₉La₆ oxynitride with 13% N", "nominal_atomic_percent": {"Al": 11.46, "Hf": 12.57, "La": 2.22, "N": 8.19, "O": 54.83, "Si": 10.72}, "how_its_cells_were_made": "The learned potential PET-MAD-S 1.6 cooled 6 melts of about 100 atoms (starting temperature 4100 to 4500 K) at 90 to 98 K/ps, with its pressure corrected to DFT's, to 45% of their starting temperature, and then to 300 K in a few ps. VASP, in r²SCAN+rVV10 without spin, then relaxed each glass's atoms and volume at 0 K. Springs kept the hot anions from pairing. So fast a quench leaves more disorder than a real glass has, and the composition may really crystallise or unmix.", "cells": 6, "density": {"method": "The volume that VASP's r²SCAN+rVV10 gave after the learned potential's quench.", "known_error": "It was 4% from the measured density (root mean square) in 45 oxide glasses and dense films.", "g_per_cm3": 5.52}, "thermal_conductivity": {"method": "Calculated by the harmonic theory of Allen and Feldman, in r²SCAN+rVV10 without spin, by our plane-wave PAW DFT code. That relaxed each cell's atoms again at its volume, to 0.003 eV/Å, and found its force constants by perturbation theory, at 500 eV and Γ. They were interpolated to 4×4×4 wavevectors, with the long-ranged forces of the Born charges. A mode's diffusivity sums its couplings to the others by the heat flux, and we gave that sum's delta function a Gaussian's standard deviation of 1.3 to 1.4 meV, which is four spacings of the lower half of the modes. The modes have Bose–Einstein statistics, and the structure is frozen at every temperature. Anharmonicity, the long free paths of sound waves, any electrons' heat and a film's interfaces are left out.", "known_error": "It usually reads low, and it failed its check on films. For about 55 bulk oxide glasses at room temperature, it gave a median 0.8 of the measured value, and 0.65 to 1.1 for eight in ten. About a quarter of those were measured as diffusivities, which we multiplied by our own heat capacities. For 19 oxide and nitride films the median was 0.8 too, but that range was 0.5 to 1.6, and it predicted the changes between one laboratory's films no better than assuming none. In–Zn and In–Ga–Zn oxides read 0.45 to 0.75, and no oxide of Hf or Zr could be checked. Other temperatures are nearly unchecked, and the cold values can be much lower still, as Si₃N₄'s was at 100 K.", "numerical_tests": "In tests on three to fourteen oxide cells each, other k-points, a higher cutoff or HSE06 moved the value at 300 K by under 2%. Twice the atoms moved Al₂O₃'s by 2%, and SiO₂'s by −1 ± 8%. VASP's force constants, with our own sum, agreed within 3% in two cells.", "at_300_k_w_per_m_k": 0.75, "its_standard_error_over_the_cells": 0.02, "by_cell_at_300_k_w_per_m_k": {"1": 0.726, "2": 0.767, "3": 0.819, "4": 0.695, "5": 0.793, "6": 0.699}, "thermal_diffusivity_at_300_k_mm2_per_s": 0.335, "by_temperature_w_per_m_k": {"100 K": 0.338, "150 K": 0.487, "200 K": 0.601, "250 K": 0.686, "300 K": 0.75, "400 K": 0.834, "500 K": 0.883, "600 K": 0.914}}, "minimum_thermal_conductivity": {"method": "Cahill and Pohl's formula, for comparison, with the speeds of sound from Voigt's averages of VASP's r²SCAN+rVV10 elastic constants. For those a learned potential proposed how the ions follow a strain.", "known_error": "For about 75 oxides and nitrides, the value at 300 K was a median 1.0 times the measured one, and 0.7 to 1.6 for eight in ten. Such cells' Young's moduli average about a fifth under the measured ones, so the speeds are probably a tenth low.", "longitudinal_and_transverse_speeds_km_per_s": [5.55, 3.04], "at_300_k_w_per_m_k": 1.0, "at_high_temperature_w_per_m_k": 1.2}, "thermodynamics": {"method": "Our harmonic sums over the same r²SCAN+rVV10 modes of our DFT code, at constant volume.", "known_error": "They weren't checked against measurements. They leave out anharmonicity, expansion, the glass transition and the configurational entropy.", "heat_capacity_j_per_g_k": {"100 K": 0.15, "150 K": 0.234, "200 K": 0.304, "250 K": 0.361, "300 K": 0.405, "400 K": 0.467, "500 K": 0.506, "600 K": 0.53}, "vibrational_entropy_at_300_k_j_per_k_and_mole_of_atoms": 16.5, "zero_point_energy_mev_per_atom": 84.8}, "vibrations": {"method": "Our sums over the same harmonic r²SCAN+rVV10 modes and Allen–Feldman diffusivities of our DFT code, with the cells pooled. A participation ratio is 1 where all atoms share a mode's energy equally.", "known_error": "They weren't checked against measurements. In four cells of various glasses, VASP's wavenumbers agreed within about 5 cm⁻¹ (root mean square). So small a cell describes the lowest band poorly, and overstates a localised mode's participation ratio.", "columns": ["per cent of the modes", "their mean diffusivity in mm²/s", "per cent of the conductivity at 300 K", "their mean participation ratio at Γ", "per cent of the infrared intensity at Γ, by the Born charges of every cell"], "by_wavenumber_per_cm": {"0 to 100": [7.2, 0.556, 17.4, 0.15, 0.7], "100 to 200": [14.4, 0.373, 22.7, 0.3, 3.7], "200 to 300": [13.6, 0.344, 18.3, 0.4, 6.4], "300 to 400": [13.3, 0.313, 14.7, 0.41, 10.3], "400 to 500": [12.3, 0.3, 11.3, 0.37, 13.4], "500 to 600": [10.5, 0.273, 7.3, 0.32, 13.6], "600 to 700": [7.5, 0.238, 3.8, 0.25, 11.1], "700 to 800": [6.5, 0.195, 2.1, 0.19, 10.8], "800 to 900": [5.5, 0.161, 1.1, 0.14, 10.6], "900 to 1000": [5.0, 0.162, 0.8, 0.11, 9.4], "1000 to 1100": [3.1, 0.174, 0.4, 0.08, 7.1], "1100 to 1200": [1.0, 0.119, 0.1, 0.04, 2.6], "1200 to 1300": [0.1, 0.035, 0.0, 0.02, 0.3]}}, "dielectric_response": {"method": "Perturbation theory in r²SCAN+rVV10 by our DFT code, on a shifted 2×2×2 mesh, with the ions' part from the harmonic modes at Γ. One soft mode can dominate that part in a cell, so these are medians over every cell.", "known_error": "These weren't themselves checked against measurements. In 356 oxide cells both constants were a median 2% above those of a method in VASP, whose static constant erred by about 25% against measured oxides. That one was 1.6 to 1.8 times too high for five of nine films with much La or Zr, and only 0.4 to 0.6 of the four highest measured constants, those of Nb₂O₅, SrTa₂O₆, LaLuO₃ and a bismuth borate.", "electronic_dielectric_constant": 3.48, "static_dielectric_constant": 12.2, "mean_born_charges_e": {"Al": 2.85, "Hf": 4.59, "La": 4.05, "N": -2.45, "O": -2.1, "Si": 3.29}}, "run_times": ["r²SCAN+rVV10 relaxation, perturbation theory with a field and Allen–Feldman sums in our DFT code, 6 runs (97 to 103 atoms): 516 to 604 s each on 16 vCPUs (AMD EPYC)."]}